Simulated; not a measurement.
{"formula": "BaZn2InSn", "space_group": "P4/nmm", "property": "plasma frequency and Fermi velocity", "method": {"name": "r²SCAN", "program": "The DFT code and BoltzTraP2 26.3.1", "known_error": "In our tests on 28 metals, its plasma frequencies missed the measured ones by 13% in the median and were mostly too high, most of all in the magnets Fe and FeSn, at 1.7 and 2.6 times the measured."}, "notes": ["BoltzTraP2 interpolated the bands from 1350 irreducible k-points. The sums over the Fermi surface are at 300 K, without spin–orbit coupling. The plasma frequency is Drude's, unscreened. All electrons are taken to have one mean free path λ, which isn't calculated. Correlations that make electrons heavier are left out."], "structure": {"origin_choice": 2, "cell": {"a": 4.684, "c": 11.565}, "sites": [["Ba", "2c", 0.25, 0.25, 0.2405], ["Zn", "2a", 0.75, 0.25, 0], ["Zn", "2c", 0.25, 0.25, 0.636], ["In", "2b", 0.75, 0.25, 0.5], ["Sn", "2c", 0.25, 0.25, 0.8717]], "relaxed_in": "r²SCAN", "starting_structure": "a calculated one from the Open Quantum Materials Database"}, "values": {"plasma_frequency_eV": 4.45, "rms_fermi_velocity_1e5_m_per_s": 7.51, "resistivity_times_mean_free_path_1e-16_ohm_m2": 20.4, "lowest_plasma_frequency_eV": 2.71, "highest_plasma_frequency_eV": 5.11, "resistivity_times_mean_free_path_along_best_axis_1e-16_ohm_m2": 16.2, "resistivity_times_mean_free_path_along_worst_axis_1e-16_ohm_m2": 42.9}, "ground_state": {"method": "r²SCAN", "program": "dft", "energy_above_hull_meV_per_atom": 5, "magnetic_order": "none"}, "notes_on_the_results": {"notes": ["The plasma frequency is 5.11 eV in the ab plane and 2.71 along c, with a root mean square of 4.45. On their own k-mesh, these sums have 0.34 states per eV and atom at the Fermi level.", "The resistivity times λ is 16.2 × 10⁻¹⁶ Ω m² in the ab plane and 42.9 along c, with a harmonic mean of 20.4."]}, "run_times": {"this_property": ["r²SCAN single point with band energies (10 atoms, 196 k-points, bands at 40 k-points): 17 s on 4 vCPUs (AMD EPYC).", "r²SCAN single point with band energies, 8 runs (10 atoms, 196 k-points): from 11 s (bands at 92 k-points) to 38 s (bands at 1,350 k-points) on 16 vCPUs (AMD EPYC), summing to 2.5 min.", "BoltzTraP2, band interpolation and Boltzmann transport, 5 runs (10 atoms): from 8 s (4 bands, 40 irreducible k-points) to 24 s (5 bands, 1,350 irreducible k-points) on 4 vCPUs (AMD EPYC), summing to 60 s.", "Together these used 44 vCPU-minutes."]}}